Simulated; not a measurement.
{"formula": "Mg3MoN4", "space_group": "Pmn2_1", "property": "orbital make-up of the electronic states", "method": {"name": "r²SCAN, with Löwdin's projections of the states", "program": "our DFT code", "known_error": "In our tests on 61 crystals, our DFT code and VASP agreed within 0.05 eV on a centre and 1 point on a share nine times in ten, but another choice of orbitals often changes a share by 10 to 60% of itself, and typically moves a centre by 0.1 eV, or by 0.3 for an early metal's d and 0.7 for a metal's p."}, "notes": ["Our DFT code projects the states on free atoms' orbitals, made orthogonal by Löwdin's method, and our own script averages over energy, so counts and shares are approximate.", "A shell's centre is the mean energy of the middle 80% of its filled states, over all its element's atoms, and its marks are the means around their 10% and 90% points. Its count includes its share of the bonds, so a formally empty shell has one too.", "What a shell has below the lowest energy that is counted, as in the 2s bands of N, O and F, is left out, so its count can be short.", "Energies are from the valence-band top, and states are counted down to −12 eV. A shell may have gaps between its marks, so its centre is a mean and needn't be a level. Weight in a distant band can pull a mark far out, and the centre too.", "The shares of the highest filled and the lowest empty state are means over any states that are degenerate with them. Those within 0.3 eV can differ, since a flatter band nearby can outweigh that state.", "The rest of the states lies in shells that aren't named, such as most elements' outer s, or in no orbital, as between the atoms. Most metals' empty p shells aren't projected on, so their neighbours' counts and shares take in part of that weight.", "The remaining notes are on the crystal's structure and ground state.", "The gap in r²SCAN is typically 20 to 30% too narrow, by our tests."], "caution": "The crystal's structure or ground state is in some doubt; see the notes after the results.", "values": {"filled_shells": {"Mo 4d": {"electrons_per_atom": 3.8, "centre_eV": -3.35, "lower_mark_eV": -4.2, "upper_mark_eV": -1.9}, "N 2p": {"electrons_per_atom": 4.5, "centre_eV": -1.78, "lower_mark_eV": -3.9, "upper_mark_eV": -0.3}}, "shares_within_0.3_eV_of_the_valence_band_top_percent": {"N 2p": 96, "Mo 4d": 1, "the rest": 3}, "shares_within_0.3_eV_of_the_conduction_band_bottom_percent": {"Mo 4d": 54, "N 2p": 28, "the rest": 18}, "shares_of_the_highest_filled_state_percent": {"N 2p": 97, "the rest": 2}, "shares_of_the_lowest_empty_state_percent": {"Mo 4d": 55, "N 2p": 23, "the rest": 22}}, "structure": {"cell": {"a": 6.727, "b": 5.816, "c": 5.227}, "sites": [["Mg", "2a", 0, 0.1612, 0], ["Mg", "4b", 0.2476, 0.3309, 0.4993], ["Mo", "2a", 0, 0.8293, 0.4905], ["N", "2a", 0, 0.1351, 0.5967], ["N", "2a", 0, 0.8266, 0.1379], ["N", "4b", 0.2306, 0.6774, 0.5974]], "relaxed_in": "r²SCAN", "starting_structure": "a calculated one from the Materials Project"}, "ground_state": {"method": "r²SCAN", "program": "our DFT code", "energy_above_hull_meV_per_atom": 0, "magnetic_order": "none"}, "notes_on_the_results": {"notes": ["The remaining notes are on the crystal's structure and ground state.", "Learned potentials relaxed some other structures of this formula and put them higher, and DFT didn't calculate them, so one may still be lower."]}, "run_times": {"this_property": ["Our DFT code, r²SCAN single point with density of states (16 atoms, 100 k-points, 990-point k-mesh for the density of states): 36 s on 16 vCPUs (Intel Xeon)."]}}